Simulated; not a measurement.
{"series": "Crystals of M(C10H18NO2)2Cl (C10H18NO2 is CCOCCCN=C(C)C=C(C)[O-])", "what_changes": "the metal M, or the crystal's form", "about": "These values are gathered from the members' own records, and the series may have further members that aren't given here. A pair of members is compared in the methods that have both. The methods disagree on it if two put it in opposite orders, each by more than any stated margin, and it's otherwise too close to tell if one is within that margin. Signs are counted likewise. A percentage is null where the mean size is within the margin. Agreement between methods doesn't show that they're right.", "quantities": [{"quantity": "the static energy of sublimation, in kJ/mol", "methods_and_checks": ["Plane-wave PAW DFT in VASP 6.6.1, at 520 eV, without spin–orbit coupling. rev-vdW-DF2 relaxed the crystal, with its cell and in its starting symmetry unless a mode at Γ proved clearly unstable, and the free molecule. r²SCAN-D4, r²SCAN+rVV10 and, in all but the dearest crystals, PBE0-D4 are single points on those structures. The compound is taken to stay this crystal and to evaporate whole: melting, other crystal forms, the loss of a ligand and decomposition weren't calculated, so a value doesn't show that it can be sublimed. In a check against measurements, rev-vdW-DF2 met our marks for enthalpies and temperatures, but missed our mark for changes between like compounds. They're mostly halides, carbonyls, cyclopentadienyls and β-diketonates, with no amide or alkoxide. Some vibrations, single points and gases' shapes were redone after its first scores. On 69 measured crystals the enthalpy's mean error was 13% in rev-vdW-DF2, 13% in r²SCAN-D4, 19% in r²SCAN+rVV10 and 11% in PBE0-D4, with biases of +8%, +3%, +17% and +3%. Part of that is the measurements', as two of one compound differ by 13% on average, in the 39 that have several. In rev-vdW-DF2 the change between 92 like pairs was off by 14 kJ/mol (81% of its mean size), with the right sign in 40 of the 53 changes of 10 kJ/mol or more. On 29, the kelvins at which a measured pressure is reached were off by 8%, 12%, 8% and 12%, in that order of methods, and the pressures by a mean 1.0, 1.6, 1.0 and 1.7 powers of ten. For the 16 metal-organics, hypothetical packings included, log10 of the calculated pressure over the measured one averaged +1.2, +1.9, +0.1 and +2.4, and 9 M(acac)3's entropies of sublimation were 12 to 20% too high, which r²SCAN+rVV10's high enthalpies offset. Hypothetical packings were off by 24% in 25 enthalpies and 15% in 6 temperatures, in rev-vdW-DF2. The worst temperature, ZrBr4's, was off by -44%."], "members": [{"member": "Ga(C10H18NO2)2Cl in P2_1/c, COD 7056887", "rev-vdW-DF2": 181.7, "r²SCAN-D4": 165.4, "r²SCAN+rVV10": 188.4, "PBE0-D4": 157.4}, {"member": "In(C10H18NO2)2Cl in P2_1/c, hypothetical, packed as its analogue in COD 7056887", "rev-vdW-DF2": 182.9, "r²SCAN-D4": 164.7, "r²SCAN+rVV10": 189.7, "PBE0-D4": 157.0}], "agreement": {"margin": 2.0, "all methods": {"on_each_member's_sign": {"agree": 2, "disagree": 0}, "on_each_pair's_order": {"agree": 0, "disagree": 0, "too_close_to_tell": 1}}, "r²SCAN-D4 against rev-vdW-DF2": {"on_each_member's_sign": {"agree": 2, "disagree": 0}, "on_each_pair's_order": {"agree": 0, "disagree": 0, "too_close_to_tell": 1}, "mean_difference": -17.2, "mean_absolute_difference_as_percent_of_the_mean_size": 9.5, "mean_absolute_difference_in_changes_between_members_as_percent_of_their_mean_size": null}, "r²SCAN+rVV10 against rev-vdW-DF2": {"on_each_member's_sign": {"agree": 2, "disagree": 0}, "on_each_pair's_order": {"agree": 0, "disagree": 0, "too_close_to_tell": 1}, "mean_difference": 6.75, "mean_absolute_difference_as_percent_of_the_mean_size": 3.7, "mean_absolute_difference_in_changes_between_members_as_percent_of_their_mean_size": null}, "PBE0-D4 against rev-vdW-DF2": {"on_each_member's_sign": {"agree": 2, "disagree": 0}, "on_each_pair's_order": {"agree": 0, "disagree": 0, "too_close_to_tell": 1}, "mean_difference": -25.1, "mean_absolute_difference_as_percent_of_the_mean_size": 13.8, "mean_absolute_difference_in_changes_between_members_as_percent_of_their_mean_size": null}}}]}